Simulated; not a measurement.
{"fragment": "Cu(P(CH3)3)Cp", "formula": "CuPC8H14", "covered_by": "CH3*, 12 in the cell, or 6.6 a nm²", "abbreviations": {"Cp": "cyclopentadienyl, C5H5"}, "face": "θ-CuAl₂(001)", "about": "Part of a network of reactions for the thermal atomic layer deposition of CuAl2 on itself. The slab was cut from the crystal at rev-vdW-DF2's lattice (a = 6.044, c = 4.870 Å), and is 7.1 Å thick, with its lowest 55% of atoms held and Al outermost. In rev-vdW-DF2 it had the lowest surface energy of 29 endings of 9 low-index faces that aren't polar, each in its smallest cell, at chemical potentials midway between those of the film's equilibria with its two neighbouring solids. In rev-vdW-DF2's tests of this slab with Cl, CO and an adatom, a finer k-mesh than the energies' moved an energy of adsorption by up to 0.07 eV (5.8%), a wider cell (where the site was the same) by 0.02 eV (1.8%), and more held layers by 0.10 eV (8.0%), where the percentages are of those energies' mean size. The film is taken to be this form of the crystal, though it may grow in another, or be amorphous.", "method": "Plane-wave PAW DFT in our DFT code. rev-vdW-DF2 made the structures and vibrations, from starts that learned potentials proposed, and r²SCAN+rVV10, optB88-vdW and RPBE are single points on those structures. optB88-vdW is close kin to rev-vdW-DF2, so their agreement shows little. RPBE has no dispersion, so it binds large fragments too weakly, to the slab and to each other. A star marks what is adsorbed. Energies are electronic, with no zero-point energy unless they say so. PET-MAD ran with D3 dispersion. The slab is Al80Cu30, with its lowest 60 atoms held, in a cell of 1.83 nm² by 27.5 Å, with a dipole correction. Its k-mesh is 2×2 shifted for structures and 3×3 for energies, which are extrapolated from a Gaussian smearing of 0.2 eV. Each energy had a search for lower electronic states. rev-vdW-DF2's also tested for a magnet, and the other methods have spin only where it found one. In a bond or a structure the slab's atoms are marked (s) and the layer's (l), and z is from the slab's highest atom under the layer alone. Atoms count as bonded within 1.22 times the sum of their covalent radii plus 0.1 Å, and hollows of different stacking aren't told apart. Wavenumbers are with the slab held still, so by the reduced mass the stretch of a bond to one of its atoms is too low, by up to about half where that atom is much the lighter. The layer is held still too, so the stretch of a heavy atom's bond to one of its light atoms can be several times too low. The layer's copies are spectators, and whatever the equation names is added to them. Every structure has that same count, which stay whole on the slab but are arranged anew, and its energy is taken against the layer alone, as its own search arranged it, which needn't be the lowest way. What is added can squeeze the spectators into the rest of a small cell, which can cost more than on a wide face at this coverage. Only a metal atom that is added, bare or in a complex, may bond to spectators, and not if one of its ligands is their like. Any other bond to one counts as another species, and so as another step. Whether such a layer would form, or last at a process's temperature, isn't tested here.", "the_layer_alone_in_rev-vdW-DF2": {"copies_by_their_bonds": {"C to 1 Al": 12}, "it_rebuilds_the_face": "It moves atoms of the slab by up to about 1.0 Å."}, "known_errors": ["Against 9 binding energies of H, O and small molecules on Ru, Rh and Ir, derived from measurements, the mean absolute error was 0.33 eV (29% of the mean size) in rev-vdW-DF2, 0.49 (43%) in r²SCAN+rVV10, 0.33 (29%) in optB88-vdW and 0.29 (25%) in RPBE. In rev-vdW-DF2, all of them were too strong. RPBE's error is mostly that of NH₃ and two alkanes, which it binds too weakly or not at all. In rev-vdW-DF2, 7 differences between them of over 0.2 eV (0.61 on average) were 25% off, and 100% had the right sign. So rev-vdW-DF2 missed our pass mark (0.2 eV and 25%, with differences under 50% off and 85% right in sign). Trends between faces are barely tested. No measured case had a halogen, a precursor or a large ligand, or was on Mo or a compound.", "In all 26 whole reactions that were checked against tabulated enthalpies (of metal halides, carbonyls and RuO₄), all four methods put the way from the gaseous precursor to the film too far uphill, by a mean 1.6 to 1.9 eV a molecule (47% to 57% of the mean size). Their spread doesn't show this error, and how it's shared among the steps is unknown.", "That check is of clean faces. Among spectators only two values were checked, water's binding among O on Ru and CO's barrier to burning among O on Rh (with 0.44 of a layer, against the measured 0.5), and the mean absolute error was 0.18 eV (20% of the mean size) in rev-vdW-DF2, 0.33 (37%) in r²SCAN+rVV10, 0.18 (21%) in optB88-vdW and 0.27 (30%) in RPBE. These are too few for a pass.", "A lower arrangement may exist. A fragment that is no step's reactant has seldom had such a start.", "Of 161 random states and tops on covered faces, a search twice as long from another seed found one lower by over 0.1 eV for 29 (18%), by 1.12 eV at most, and only a higher one for 25. It found one for 1 of the 2 that had none.", "In 14 random cases with no spin in the narrower cells, VASP's r²SCAN+rVV10 gave the saddles' heights over their two ends within 0.008 eV of this program's on average (1.0% of their mean size), and 0.04 eV at worst."], "search": "The learned potential PET-MAD relaxed 112 starts, and then 64 changes to the lowest. The starts brought the free molecule down onto the layer or into a hole in it, or took its poses from the clean face, so a lower form may lie behind a barrier. Some were set aside, as it broke up (6 starts); one of the slab's atoms left its site (2 starts). Another learned potential relaxed the lowest again. DFT relaxed 5 of the proposed structures.", "reaction": "Cu(P(CH3)3)Cp(g) → Cu(P(CH3)3)(Cp)*", "its_energy_eV": {"covered": {"rev-vdW-DF2": -0.62, "r²SCAN+rVV10": -0.47, "optB88-vdW": -0.88, "RPBE": 0.3, "range": "1.18 eV, 208% of their mean size (0.41 eV without RPBE)", "signs": "differ, but only by RPBE's"}, "clean": {"rev-vdW-DF2": -1.77, "r²SCAN+rVV10": -1.78, "optB88-vdW": -1.93, "RPBE": -0.47}}, "rise_from_the_clean_face_eV": {"rev-vdW-DF2": 1.15, "r²SCAN+rVV10": 1.31, "optB88-vdW": 1.05, "RPBE": 0.77, "range": "0.54 eV, 50% of their mean size (0.26 eV without RPBE)", "signs": "agree"}, "entrance": "PET-MAD pressed the molecule through the layer onto the slab and lifted it off in several ways, and DFT relaxed only the highest point of the lowest one or two, with the height of its centre held and springs that keep its bonds from stretching far, which can raise it. A point whose layer then moved by over 0.8 Å is passed over, so the easiest way in may be lower. It lay 4.5 Å from the slab, and at -0.37 eV against the free molecule in rev-vdW-DF2. So no clear barrier over the gas was seen, but the potential may hide one further in. The layer moved by up to 0.4 Å in that relaxation, so a point further in may lie higher.", "in_rev-vdW-DF2": {"bonded": "it lies clear of the slab", "bonded_on_the_clean_face": "Cu to 3 Al; C to 1 Al", "bonds_to_the_slab_Å": "none, and the nearest contact is 3.42 Å", "own_bonds_Å": {"Cu1–P6": 2.11, "C2–P6": 1.84, "P6–C7": 1.83, "P6–C11": 1.84, "Cu1–C15": 2.18, "Cu1–C17": 2.21, "C15–C17": 1.43, "Cu1–C19": 2.23, "C17–C19": 1.43, "Cu1–C21": 2.21, "C19–C21": 1.42, "Cu1–C23": 2.18, "C15–C23": 1.43, "C21–C23": 1.43}, "bader_charge_e": 0.03, "bader_charges_e": {"Cu1": 0.33, "C2": -0.52, "P6": 1.59, "C7": -0.53, "C11": -0.53, "C15": -0.13, "C17": -0.12, "C19": -0.12, "C21": -0.12, "C23": -0.14}, "work_function_eV": {"the_layer_alone": 4.49, "with_it": 4.28}, "wavenumbers_cm-1": "18 29 30 36 45 53 57 60 85 158 162 187 191 195 202 212 222 253 256 286 393 595 598 655 704 707 730 735 746 769 822 823 831 834 836 844 930 931 940 992 994 1033 1035 1109 1241 1265 1268 1288 1314 1315 1396 1407 1407 1408 1410 1412 1415 1428 2932 2943 2944 3011 3025 3026 3033 3039 3041 3099 3122 3132 3143 3152", "to_the_nearest_spectators_Å": ["H24–H(l) 2.31", "H13–H(l) 2.39", "H12–H(l) 2.54"], "structure_Å": "Cu1 0.00 0.00 5.09; C2 2.32 -1.79 6.73; H3 3.04 -0.97 6.62; H4 1.76 -1.63 7.66; H5 2.85 -2.75 6.78; P6 1.15 -1.76 5.31; C7 0.18 -3.30 5.58; H8 -0.43 -3.19 6.49; H9 -0.50 -3.45 4.73; H10 0.84 -4.17 5.67; C11 2.25 -2.24 3.93; H12 1.67 -2.34 3.00; H13 3.01 -1.46 3.77; H14 2.76 -3.19 4.14; C15 -0.17 2.14 4.70; H16 0.67 2.78 4.45; C17 -0.67 1.89 6.02; H18 -0.26 2.30 6.94; C19 -1.80 1.04 5.91; H20 -2.41 0.67 6.73; C21 -2.01 0.75 4.53; H22 -2.80 0.12 4.12; C23 -1.00 1.43 3.78; H24 -0.89 1.41 2.70; H(l) 0.88 2.76 2.06; H(l) 3.24 0.42 2.32; H(l) 0.19 -4.30 2.35"}, "notes": ["Cu(P(CH3)3)(Cp)* is bound differently on the clean face (Cu to 3 Al; C to 1 Al), so the two faces' values are of unlike states."], "doubts": ["Some of these results are doubtful; see the notes after them."], "notes_on_the_results": {"doubts": ["Cu(P(CH3)3)(Cp)*, with the layer, moves an atom of the slab by about 0.94 Å, so it doesn't simply lie on the face as that was cut."]}, "run_times": ["a search for a fragment's layers with the learned potential PET-MAD (210 atoms): 7,570 s on 16 vCPUs (AMD EPYC).", "anneals by molecular dynamics, and relaxations with a learned potential, and not DFT (158 atoms): 122 s on one shared H100.", "relaxations with a learned potential, and not DFT, 2 runs (158 to 182 atoms): 2 to 3 s each on one shared H100.", "rev-vdW-DF2 relaxation of a slab in our DFT code, 10 runs (158 to 182 atoms): 100 to 1,265 s each on 16 vCPUs (AMD EPYC, Intel Xeon).", "rev-vdW-DF2 single point on a slab in our DFT code, with a search for lower electronic states, 7 runs (158 to 182 atoms): 40 to 889 s each on 16 vCPUs (AMD EPYC, Intel Xeon).", "a search for a fragment's poses with the learned potential PET-MAD (134 atoms): 1,659 s on 16 vCPUs (Intel Xeon).", "a search for a fragment's poses among spectators with the learned potential PET-MAD (182 atoms): 5,934 s on 16 vCPUs (Intel Xeon).", "r²SCAN+rVV10 single point on a slab in our DFT code, with a search for lower electronic states, 4 runs (158 to 182 atoms): 196 to 437 s each on 16 vCPUs (AMD EPYC, Intel Xeon).", "optB88-vdW single point on a slab in our DFT code, with a search for lower electronic states, 4 runs (158 to 182 atoms): 72 to 279 s each on 16 vCPUs (AMD EPYC, Intel Xeon).", "RPBE single point on a slab in our DFT code, with a search for lower electronic states, 4 runs (158 to 182 atoms): 69 to 277 s each on 16 vCPUs (AMD EPYC, Intel Xeon).", "rev-vdW-DF2 force constants of an adsorbate by finite differences in our DFT code, 4 runs (182 atoms): 1,123 to 2,008 s each on 16 vCPUs (AMD EPYC, Intel Xeon).", "rev-vdW-DF2 relaxation with a molecule's height held in our DFT code, with the learned potential PET-MAD choosing the steps (182 atoms): 537 s on 16 vCPUs (Intel Xeon).", "a run of our DFT code that needed more memory (182 atoms): 484 s on 16 vCPUs (AMD EPYC).", "rev-vdW-DF2 single point on a slab in our DFT code, with a search for lower electronic states (182 atoms): 506 s on 32 vCPUs (Intel Xeon)."]}